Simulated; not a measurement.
{"formula": "ZrO2", "space_group": "P2_1/c", "property": "lattice thermal conductivity", "of": {"temperature_K": 300}, "method": {"name": "the phonons' Boltzmann equation with three-phonon, four-phonon and isotope scattering, and wave-like tunnelling between branches, on forces from r²SCAN", "program": "The DFT code, phono3py 4.13 and FourPhonon 1.3, with our own scripts for the force constants", "known_error": "In our test of r²SCAN near 300 K on 44 crystals that are bonded in three dimensions, it lay typically 13% above single crystals' measured values and 50% above polycrystals', and one in ten was off by a factor of 2."}, "notes": ["The conductivity is a mean over directions, for the perfect lattice as it is at 0 K, whether or not that survives to this temperature.", "The force constants were fitted to the forces in 118 randomly displaced supercells, with Born charges found by perturbation theory with r²SCAN.", "The strongest bonds set the cubic forces' share, which says little of a loosely held atom.", "The carriers' medians are weighted by the heat that each mode carries, and that of the free path needn't be the product of the other two. These medians follow whichever modes still carry the heat, so more scattering can raise them.", "Branches are counted from the lowest at each wavevector.", "The phonons' mesh has 729 wavevectors, and a listed mode's share of the heat is that of all its equivalent wavevectors together. The modes nearest Γ also stand for the longer waves that the mesh misses, so their shares, and those of the lowest frequencies, depend on the mesh.", "Tunnelling between branches is in the conductivity, and is left out of the shares of the heat and of the medians.", "An element's sites are numbered in the order in which the structure lists them.", "Wavevectors q are in the reciprocal axes of the conventional cell.", "The remaining notes are on the crystal's structure and ground state.", "The gap in r²SCAN is typically 20 to 30% too narrow, by our tests."], "caution": "The crystal's structure or ground state is in some doubt; see the notes after the results.", "structure": {"cell": {"a": 5.154, "b": 5.226, "c": 5.331, "beta": 99.41}, "sites": [["Zr", "4e", 0.2239, 0.0421, 0.2903], ["O", "4e", 0.0503, 0.7573, 0.0222], ["O", "4e", 0.4311, 0.1671, 0.6554]], "relaxed_in": "r²SCAN", "starting_structure": "a calculated one from the Open Quantum Materials Database"}, "values": {"conductivity_W_per_m_K": 10, "conductivity_by_axis_W_per_m_K": {"a": 9.8, "b": 12, "c": 9.1}, "principal_conductivities_W_per_m_K": [8.5, 11, 12], "isotopically_pure_conductivity_W_per_m_K": 10, "conductivity_in_100_nm_grains_W_per_m_K": 7.6, "conductivity_by_axis_within_one_100_nm_grain_W_per_m_K": {"a": 7.1, "b": 8.5, "c": 6.8}, "frequency_below_which_heat_is_carried_in_100_nm_grains_cm-1": {"50%": 121, "90%": 352}, "percent_of_heat_by_the_lowest_three_branches_in_100_nm_grains": 58, "lattice_thermal_diffusivity_mm2_per_s": 3.9, "isochoric_heat_capacity_MJ_per_m3_K": 2.65, "heat_carriers": {"median_free_path_nm": 25, "median_speed_km_per_s": 3.6, "median_lifetime_ps": 6.5, "percent_of_heat_capacity_that_carries_half_the_heat": 2.1}, "frequency_below_which_heat_is_carried_cm-1": {"50%": 98, "90%": 283}, "percent_of_heat_by_frequency_cm-1": {"0 to 50": 18, "50 to 100": 33, "100 to 150": 21, "150 to 200": 9, "200 to 250": 7, "250 to 300": 4, "300 to 350": 2, "350 to 400": 2, "400 to 450": 2, "over 450": 3}, "percent_of_heat_by_branch": {"1": 26, "2": 29, "3": 14, "4": 5, "5": 2, "6": 2, "7 to 36": 23}, "modes_that_carry_the_most_heat": [{"branch": 3, "at": "q = (0, 1/9, 0)", "equivalent_wavevectors": 2, "frequency_cm-1": 58, "speed_km_per_s": 8.0, "lifetime_ps": 19, "percent_of_heat": 1.8}, {"branch": 2, "at": "q = (0, 0, 1/9)", "equivalent_wavevectors": 2, "frequency_cm-1": 27, "speed_km_per_s": 4.2, "lifetime_ps": 69, "percent_of_heat": 1.8}, {"branch": 3, "at": "q = (1/9, 1/9, 0)", "equivalent_wavevectors": 4, "frequency_cm-1": 83, "speed_km_per_s": 7.8, "lifetime_ps": 9.6, "percent_of_heat": 1.5}, {"branch": 1, "at": "q = (1/9, 1/9, 0)", "equivalent_wavevectors": 4, "frequency_cm-1": 35, "speed_km_per_s": 4.0, "lifetime_ps": 35, "percent_of_heat": 1.4}, {"branch": 2, "at": "q = (0, 1/9, 1/9)", "equivalent_wavevectors": 4, "frequency_cm-1": 43, "speed_km_per_s": 4.5, "lifetime_ps": 27, "percent_of_heat": 1.4}, {"branch": 3, "at": "q = (1/9, 0, 0)", "equivalent_wavevectors": 2, "frequency_cm-1": 56, "speed_km_per_s": 7.4, "lifetime_ps": 16, "percent_of_heat": 1.4}, {"branch": 2, "at": "q = (0, 1/9, 0)", "equivalent_wavevectors": 2, "frequency_cm-1": 33, "speed_km_per_s": 4.7, "lifetime_ps": 40, "percent_of_heat": 1.3}, {"branch": 2, "at": "q = (1/9, 0, 0)", "equivalent_wavevectors": 2, "frequency_cm-1": 34, "speed_km_per_s": 4.6, "lifetime_ps": 39, "percent_of_heat": 1.3}], "heat_capacity_weighted_anharmonic_linewidth_percent_of_frequency": 1.6, "cubic_forces_at_classical_thermal_displacements_percent_of_harmonic": 12, "four_phonon_percent_of_heat_carrying_phonons_scattering": 4, "tunnelling_percent_of_conductivity": 4}, "measured": ["Measured: thermal conductivity 7.1 W/(m K) (monoclinic, ceramic, 298 K, undoped).", "Measured: thermal conductivity 7.1 W/(m K) (monoclinic, ceramic, 298 K)."], "ground_state": {"method": "r²SCAN", "program": "dft", "energy_above_hull_meV_per_atom": 0, "magnetic_order": "none"}, "notes_on_the_results": {"notes": ["The direction of the lowest principal value lies 30° from c.", "The conductivity would be 5% higher without four-phonon scattering, and unchanged in the relaxation-time approximation.", "Our own correction for the longest sound waves, which phono3py's mesh samples poorly, gives 10% of the conductivity.", "The grains' walls are taken to scatter every phonon. The conductivity in grains includes 0.45 W/(m K) of tunnelling, which was calculated again with the walls' scattering added to the modes' widths. The values by axis within one grain include tunnelling.", "Tunnelling isn't calculated again for the mean values without four-phonon scattering and with one isotope of each element, but is held at 0.45 W/(m K).", "By the fitted force constants, the lowest optical mode at Γ is 99 cm⁻¹, with 96% of its kinetic energy on O (93% on O2); and the lowest mode of the waves that double the cell, at q = (1/2, 0, 0), is 102 cm⁻¹, moving the atoms mostly along c, with 78% of its kinetic energy on Zr and 22% on O (20% on O1). A mode can be low because its atoms are heavy, so these shares needn't show which atom is held most loosely.", "A separate calculation of its harmonic spectrum, by frozen waves, found no imaginary mode at its own wavevectors.", "The remaining notes are on the crystal's structure and ground state.", "The crystal's relaxation moved far from the starting structure."]}, "run_times": {"this_property": ["Drawing of randomly displaced supercells: 1 s on 4 vCPUs (AMD EPYC).", "r²SCAN single point, 30 runs: from 8 s (60 atoms, 2×2×2 k-mesh) to 17 s (60 atoms, 9 k-points) on 16 vCPUs (AMD EPYC), summing to 5.5 min.", "r²SCAN single point, 92 runs: from 10 s (48 atoms, 4 k-points) to 34 s (60 atoms, 6 k-points) on 4 vCPUs, summing to 29 min.", "r²SCAN DFPT permittivity and Born charges with their ground state (12 atoms, 72 k-points, further k-points of its own for the field's response): 11 s on 16 vCPUs (AMD EPYC).", "phono3py and FourPhonon, phonon Boltzmann transport with three-phonon scattering and randomly sampled four-phonon processes, after a fit of force constants to given forces (12 atoms, 729 three-phonon q-points): 6.4 min on 16 vCPUs (Intel Xeon).", "Together these used 5.2 vCPU-hours."]}}